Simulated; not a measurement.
{"formula": "Cs3As5O9", "space_group": "P31m", "property": "Pockels effect", "method": {"name": "r²SCAN perturbation theory for χ⁽²⁾, the Raman tensors, the Born charges and the vibrations at Γ, in a clamped cell at 0 K and at low optical frequency", "program": "The DFT code, with our own scripts for combining those by Veithen, Gonze and Ghosez's formula", "known_error": "In our tests of χ⁽²⁾, from which the electrons' part follows, on 17 crystals with gaps over 1.5 eV in r²SCAN, a main entry was typically 15% from the one measured with infrared light and at worst 3 times it, in NaNO₂, and small entries were far rougher."}, "notes": ["The electrons' response keeps r²SCAN's own gap, which is about 3.8 eV on its k-mesh, though a mesh can miss the band edges. The electrons' part of r doesn't rest on the vibrations, and is given for its own best directions.", "The remaining notes are on the crystal's structure and ground state.", "The gap in r²SCAN is typically 20 to 30% too narrow, by our tests."], "values": {"largest_r_pm_per_V": null, "largest_n3r_pm_per_V": null, "largest_n3r_over_the_permittivity_along_the_field_pm_per_V": null, "largest_electrons_part_pm_per_V": 0.75, "refractive_indices_for_light_polarised": {"across c": 1.742, "along c": 1.626}}, "structure": {"cell": {"a": 8.586, "c": 6.039}, "sites": [["Cs", "3c", 0.3703, 0, 0], ["As", "2b", "1/3", "2/3", 0.473], ["As", "3c", 0.7385, 0, 0.5046], ["O", "3c", 0.6822, 0, 0.2386], ["O", "6d", 0.1839, 0.7123, 0.629]], "relaxed_in": "r²SCAN", "starting_structure": "a measured one from the Crystallography Open Database"}, "ground_state": {"method": "r²SCAN", "program": "dft", "energy_above_hull_meV_per_atom": 0, "magnetic_order": "none"}, "notes_on_the_results": {"notes": ["No r is given. A vibration at Γ is imaginary, at 34i cm⁻¹, so in r²SCAN the crystal would distort, unless zero-point motion or heat holds it. The ions' response is given only at a minimum. That vibration's kinetic energy is 84% O. Moving the atoms along the vibration at 34i cm⁻¹ would lower the space group to P3."]}, "run_times": {"this_property": ["r²SCAN DFPT Raman tensors and χ⁽²⁾ with their ground state (17 atoms, 12 k-points, 36-point k-mesh for the density and further k-points of its own for the field's response): 3.0 min on 16 vCPUs (Intel Xeon).", "r²SCAN DFPT Γ-point phonons, permittivity and Born charges with their ground state (17 atoms, 36 k-points, further k-points of its own for the field's response): 51 s on 16 vCPUs (AMD EPYC).", "Together these used 61 vCPU-minutes."]}}